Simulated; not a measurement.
{"formula": "Ga2O3", "crystal": "β-Ga2O3", "space_group": "C2/m", "property": "how much a point defect lowers the lattice thermal conductivity", "of": {"defect": "Si on O's site", "site": "4i (0.4963, 0, 0.7561)", "charge": 0, "unpaired_electrons": 0, "guest's_distance_from_that_site_in_r²SCAN_Å": 0.66, "masses_amu": {"Si": 28.1, "O": 16.0}, "1e20_per_cm3_as_percent_of_the_atoms": 0.11}, "series": ["Defects on O's site in β-Ga2O3, at a charge of 0, as scatterers of heat", "Si on O's site in β-Ga2O3, at each charge, as a scatterer of heat", "Si on O's site in different crystals, at a charge of 0, as a scatterer of heat"], "method": {"programs": "VASP 6.6.1 for the forces, phono3py 4.13 for three-phonon scattering and the Boltzmann equation, FourPhonon 1.3 for four-phonon scattering, and our own scripts for the sum over the three lowest branches, isotope scattering (by Tamura's formula), relaxations, force constants and T-matrix", "steps": ["The defect's spin and starting structure were taken from a separate search of ours in VASP, among several structures. By that search's energies in r²SCAN, set against HSE06's band edges, this is its stable charge for Fermi levels from 3.3 to 4.2 eV above the valence-band top, in a gap of 4.2 eV.", "It was relaxed in r²SCAN in supercells of 90 and 160 sites, and from r²SCAN's structure in HSE06 and in PBEsol in 90, each at that method's own lattice constants. Its distances and stretching constants are given for the large supercell in r²SCAN, and for the small one in the other two.", "In each of those, force constants were calculated for the guest and its first neighbours, and for any far-moved or spin-bearing atoms and their neighbours, by moves of ±0.02 Å, with symmetry used for equivalent atoms. In r²SCAN's small supercell that was done for the nearest 20 atoms, out to about the second neighbours, and every method takes the outer ones' part from there. HSE06 and PBEsol take the change from the small supercell to the large one from r²SCAN. Further out, to about 9 Å, the change in the force constants comes from the defect's strain and the pure crystal's third-order constants.", "Each phonon's rate of scattering is the T-matrix's, which holds to all orders for one defect in an endless crystal (after Mingo and others, 2010). It's averaged over the defect's orientations, multiplied by the concentration, and added to the phonon's other rates. A rate that is given for a frequency is a weighted mean over the phonons within about 12% of it, each scaled to it as the fourth power (or within about 20% and as the square, for the pure crystal's). So near a sharp resonance it can be far from the rate at that very frequency. Mass and bonds interfere, so their separate parts don't add up to the whole. A resonance here is a frequency at which one scattering channel's phase shift rises through an odd multiple of π/2, where that channel scatters as strongly as it can. It may be sharp or very broad, and is counted only if the shift goes on by at least 0.1π before it falls back. The shifts are found with the crystal's spectrum smoothed over about 0.2% of its highest frequency, so a resonance that needs a sharper feature of that spectrum, such as a flat band's edge, isn't counted. In 200 tests on coarser grids of frequencies and wavevectors, 96% gave the same result within 3%. In the others the lowest resonance moved by up to 60%, or was found on only one grid.", "The pure crystal was relaxed in each method, at 0 K and with no thermal expansion. HSE06's was relaxed in r²SCAN with the hybrid's change in the forces and stress added, as found in a supercell of 90 atoms.", "Its harmonic force constants come from moving each atom by ±0.02 Å, in r²SCAN in a supercell of 160 atoms. HSE06's and PBEsol's are those, plus the method's own difference from r²SCAN in 90 atoms. Each supercell has one k-point, away from Γ, and a cutoff of 420 eV. The dipoles' long-range part has VASP's Born charges in PBEsol, and the electronic permittivity in r²SCAN from our DFT code. It's multiplied by 1.05 in HSE06 and 0.91 in PBEsol, as fitted to their distant force constants.", "Its third- and fourth-order constants were fitted to the forces in small, randomly shaken supercells, in r²SCAN and in PBEsol. HSE06 has no fit of its own. It takes r²SCAN's, with the third order multiplied by 0.99, the ratio of the two methods' cubic forces in one shaken supercell.", "The conductivity is the lattice's alone, with three-phonon, four-phonon and natural isotope scattering, and is a mean over directions unless one is named. Relaxation times were summed over a mesh of 2,990 wavevectors, except in the three lowest branches, which our own script summed over 6,000 distinct ones that crowd towards Γ. There the three- and four-phonon rates are interpolated, with the three-phonon ones near Γ calculated on meshes two and four times as fine. For longer waves than were calculated, both are taken to fall as the square of the frequency. What the full solution of the Boltzmann equation adds to the relaxation times' result was taken from a mesh of 126 wavevectors, and the tunnelling between branches was added."], "known_error": "This method missed our pass mark against measurements at 300 K. For 11 impurities that give few free carriers, r²SCAN's added thermal resistivity is typically off by a factor of 1.6, either way, where the mark was 1.5. The worst three are off by 2.5 to 3, and the conductivity itself typically by 22%. Of 21 pairs of their samples that differ clearly, 15 are in the right order. A twelfth impurity gave no result. No oxide is in that check. The change in the force constants is cut off beyond the nearest atoms, in every method alike. Against r²SCAN's own forces for a frozen sound wave, on ten dopants, that put the bonds' part of the scattering off by about 10% in the middle of the acoustic band, and by a typical factor of 1.5 (2.7 at worst) at the lowest frequencies tested, either way. Against published calculations of 12 defects, r²SCAN's added resistivity is within 40% for nine. For three shallow dopants it's about two to four times smaller than theirs, which we haven't explained."}, "results": {"r²SCAN": {"mean_conductivity_at_300_K_W_per_m_K": {"pure": 19.0, "1e17 per cm³": 19.0, "1e18 per cm³": 19.0, "1e19 per cm³": 18.4, "1e20 per cm³": 15.0, "1e21 per cm³": 8.6}, "defects_per_cm3_that_lower_it_by": {"a tenth": 3.5e+19, "half": 7e+20}, "with_1e20_defects_per_cm3": {"fall_at_300_K_percent": 21, "added_thermal_resistivity_at_300_K_m_K_per_kW": 14, "conductivity_at_300_K_with_part_of_the_scattering_W_per_m_K": {"the change of mass alone": 18.8, "the change of the bonds alone": 15.0}, "other_conductivities_W_per_m_K": {"along a, at 300 K": {"pure": 14.1, "with_defects": 11.5}, "along b, at 300 K": {"pure": 24.5, "with_defects": 18.5}, "across a and b, at 300 K": {"pure": 18.6, "with_defects": 15.0}, "at 200 K": {"pure": 32.5, "with_defects": 22.8}, "at 400 K": {"pure": 13.6, "with_defects": 11.4}, "at 600 K": {"pure": 8.71, "with_defects": 7.77}, "with boundaries that limit free paths to 20 nm, at 300 K": {"pure": 6.17, "with_defects": 4.95}, "with boundaries that limit free paths to 100 nm, at 300 K": {"pure": 10.2, "with_defects": 7.66}, "with boundaries that limit free paths to 1000 nm, at 300 K": {"pure": 15.0, "with_defects": 11.3}}, "below_which_half_of_the_heat_is_carried_by_relaxation_times_at_300_K": {"frequency_THz": {"pure": 2.3}, "free_path_nm": {"pure": 79}}, "mean_scattering_rates_of_phonons_at_300_K_per_ns": {"1 THz": {"by_the_defects": 0.46, "by_their_mass_alone": 0.0023, "by_their_bonds_alone": 0.45, "in_the_pure_crystal": 16}, "1.5 THz": {"by_the_defects": 2.7, "by_their_mass_alone": 0.011, "by_their_bonds_alone": 2.7, "in_the_pure_crystal": 36}, "2 THz": {"by_the_defects": 14, "by_their_mass_alone": 0.042, "by_their_bonds_alone": 13, "in_the_pure_crystal": 63}, "3 THz": {"by_the_defects": 120, "by_their_mass_alone": 0.22, "by_their_bonds_alone": 120, "in_the_pure_crystal": 130}, "4 THz": {"by_the_defects": 120, "by_their_mass_alone": 0.85, "by_their_bonds_alone": 120, "in_the_pure_crystal": 210}, "6 THz": {"by_the_defects": 130, "by_their_mass_alone": 15, "by_their_bonds_alone": 130, "in_the_pure_crystal": 320}}}, "lowest_resonance": {"frequency_THz": 2.9}, "the_guest's_neighbours": [{"to": "1 O", "distance_Å": 1.79, "stretching_constant_eV_per_Å2": 10.7}, {"to": "3 Ga", "distance_Å": 2.22, "stretching_constant_eV_per_Å2": 14.5}], "O's_neighbours_in_the_pure_crystal": [{"to": "2 Ga", "distance_Å": 1.84, "stretching_constant_eV_per_Å2": 13.1}, {"to": "1 Ga", "distance_Å": 1.94, "stretching_constant_eV_per_Å2": 6.0}], "principal_stiffnesses_against_moving_that_atom_alone_eV_per_Å2": {"Si": [21.0, 21.9, 26.2], "O in the pure crystal": [5.3, 22.5, 25.8]}}, "HSE06": {"mean_conductivity_at_300_K_W_per_m_K": {"pure": 16.4, "1e17 per cm³": 16.4, "1e18 per cm³": 16.4, "1e19 per cm³": 15.9, "1e20 per cm³": 13.2, "1e21 per cm³": 7.71}, "defects_per_cm3_that_lower_it_by": {"a tenth": 4e+19, "half": 8e+20}, "with_1e20_defects_per_cm3": {"fall_at_300_K_percent": 19, "added_thermal_resistivity_at_300_K_m_K_per_kW": 15, "conductivity_at_300_K_with_part_of_the_scattering_W_per_m_K": {"the change of mass alone": 16.3, "the change of the bonds alone": 13.3}, "other_conductivities_W_per_m_K": {"along a, at 300 K": {"pure": 12.1, "with_defects": 10.0}, "along b, at 300 K": {"pure": 20.9, "with_defects": 16.2}, "across a and b, at 300 K": {"pure": 16.3, "with_defects": 13.4}, "at 200 K": {"pure": 27.7, "with_defects": 19.9}, "at 400 K": {"pure": 11.8, "with_defects": 10.1}, "at 600 K": {"pure": 7.61, "with_defects": 6.89}, "with boundaries that limit free paths to 20 nm, at 300 K": {"pure": 5.65, "with_defects": 4.63}, "with boundaries that limit free paths to 100 nm, at 300 K": {"pure": 9.04, "with_defects": 7.0}, "with boundaries that limit free paths to 1000 nm, at 300 K": {"pure": 13.1, "with_defects": 10.1}}, "below_which_half_of_the_heat_is_carried_by_relaxation_times_at_300_K": {"frequency_THz": {"pure": 2.2}, "free_path_nm": {"pure": 74}}, "mean_scattering_rates_of_phonons_at_300_K_per_ns": {"1 THz": {"by_the_defects": 0.51, "by_their_mass_alone": 0.0022, "by_their_bonds_alone": 0.5, "in_the_pure_crystal": 21}, "1.5 THz": {"by_the_defects": 3.1, "by_their_mass_alone": 0.011, "by_their_bonds_alone": 3.0, "in_the_pure_crystal": 47}, "2 THz": {"by_the_defects": 16, "by_their_mass_alone": 0.042, "by_their_bonds_alone": 15, "in_the_pure_crystal": 82}, "3 THz": {"by_the_defects": 130, "by_their_mass_alone": 0.18, "by_their_bonds_alone": 130, "in_the_pure_crystal": 160}, "4 THz": {"by_the_defects": 130, "by_their_mass_alone": 0.67, "by_their_bonds_alone": 130, "in_the_pure_crystal": 280}, "6 THz": {"by_the_defects": 130, "by_their_mass_alone": 17, "by_their_bonds_alone": 130, "in_the_pure_crystal": 380}}}, "lowest_resonance": {"frequency_THz": 3.0}, "the_guest's_neighbours": [{"to": "1 O", "distance_Å": 1.78, "stretching_constant_eV_per_Å2": 11.8}, {"to": "3 Ga", "distance_Å": 2.22, "stretching_constant_eV_per_Å2": 14.7}], "O's_neighbours_in_the_pure_crystal": [{"to": "2 Ga", "distance_Å": 1.84, "stretching_constant_eV_per_Å2": 12.7}, {"to": "1 Ga", "distance_Å": 1.94, "stretching_constant_eV_per_Å2": 5.4}], "principal_stiffnesses_against_moving_that_atom_alone_eV_per_Å2": {"Si": [20.9, 22.9, 26.4], "O in the pure crystal": [5.7, 21.9, 26.0]}}, "PBEsol": {"mean_conductivity_at_300_K_W_per_m_K": {"pure": 17.2, "1e17 per cm³": 17.2, "1e18 per cm³": 17.1, "1e19 per cm³": 16.6, "1e20 per cm³": 13.4, "1e21 per cm³": 7.54}, "defects_per_cm3_that_lower_it_by": {"a tenth": 3.3e+19, "half": 6.4e+20}, "with_1e20_defects_per_cm3": {"fall_at_300_K_percent": 22, "added_thermal_resistivity_at_300_K_m_K_per_kW": 16, "conductivity_at_300_K_with_part_of_the_scattering_W_per_m_K": {"the change of mass alone": 17.0, "the change of the bonds alone": 13.5}, "other_conductivities_W_per_m_K": {"along a, at 300 K": {"pure": 12.5, "with_defects": 10.1}, "along b, at 300 K": {"pure": 22.4, "with_defects": 16.9}, "across a and b, at 300 K": {"pure": 16.8, "with_defects": 13.4}, "at 200 K": {"pure": 29.1, "with_defects": 20.1}, "at 400 K": {"pure": 12.3, "with_defects": 10.3}, "at 600 K": {"pure": 7.93, "with_defects": 7.05}, "with boundaries that limit free paths to 20 nm, at 300 K": {"pure": 5.83, "with_defects": 4.67}, "with boundaries that limit free paths to 100 nm, at 300 K": {"pure": 9.48, "with_defects": 7.1}, "with boundaries that limit free paths to 1000 nm, at 300 K": {"pure": 13.8, "with_defects": 10.3}}, "below_which_half_of_the_heat_is_carried_by_relaxation_times_at_300_K": {"frequency_THz": {"pure": 2.2}, "free_path_nm": {"pure": 72}}, "mean_scattering_rates_of_phonons_at_300_K_per_ns": {"1 THz": {"by_the_defects": 0.69, "by_their_mass_alone": 0.0026, "by_their_bonds_alone": 0.68, "in_the_pure_crystal": 18}, "1.5 THz": {"by_the_defects": 4.1, "by_their_mass_alone": 0.013, "by_their_bonds_alone": 4.0, "in_the_pure_crystal": 40}, "2 THz": {"by_the_defects": 25, "by_their_mass_alone": 0.051, "by_their_bonds_alone": 23, "in_the_pure_crystal": 70}, "3 THz": {"by_the_defects": 130, "by_their_mass_alone": 0.33, "by_their_bonds_alone": 130, "in_the_pure_crystal": 140}, "4 THz": {"by_the_defects": 120, "by_their_mass_alone": 1.2, "by_their_bonds_alone": 120, "in_the_pure_crystal": 230}, "6 THz": {"by_the_defects": 130, "by_their_mass_alone": 14, "by_their_bonds_alone": 130, "in_the_pure_crystal": 350}}}, "lowest_resonance": {"frequency_THz": 2.6}, "the_guest's_neighbours": [{"to": "1 O", "distance_Å": 1.8, "stretching_constant_eV_per_Å2": 10.4}, {"to": "3 Ga", "distance_Å": 2.23, "stretching_constant_eV_per_Å2": 13.8}], "O's_neighbours_in_the_pure_crystal": [{"to": "2 Ga", "distance_Å": 1.84, "stretching_constant_eV_per_Å2": 12.2}, {"to": "1 Ga", "distance_Å": 1.94, "stretching_constant_eV_per_Å2": 5.6}], "principal_stiffnesses_against_moving_that_atom_alone_eV_per_Å2": {"Si": [18.7, 20.4, 24.5], "O in the pure crystal": [4.6, 20.7, 24.1]}}}, "agreement": "At 300 K, 1e20 of these defects per cm³ lower the mean conductivity by 21% in r²SCAN, 19% in HSE06 and 22% in PBEsol. So the methods agree closely on the added resistivity, whose largest value is 1.15 times the smallest. Beside that of the O that it replaces, the guest's mean stiffness is 29% higher in r²SCAN, 31% higher in HSE06 and 28% higher in PBEsol. In every method the change of the bonds alone scatters more than that of mass. The lowest resonance is at 2.9 THz in r²SCAN, 3.0 THz in HSE06 and 2.6 THz in PBEsol.", "structure": {"host": {"cell_in_Å": {"r²SCAN": {"a": 12.276, "b": 3.047, "c": 5.822, "β": 103.8}, "HSE06": {"a": 12.285, "b": 3.042, "c": 5.807, "β": 103.736}, "PBEsol": {"a": 12.273, "b": 3.049, "c": 5.811, "β": 103.733}}, "sites_in_r²SCAN": [["Ga", "4i", 0.0907, 0.0, 0.295], ["Ga", "4i", 0.3412, 0.0, 0.1853], ["O", "4i", 0.1647, 0.0, 0.6094], ["O", "4i", 0.1733, 0.0, 0.0629], ["O", "4i", 0.4963, 0.0, 0.7561]], "starting_structure": "a measured one from the Crystallography Open Database"}, "the_guest's_place_in_r²SCAN_as_fractions_of_the_cell": [0.521, 0.0, 0.871], "nearby_atoms_in_r²SCAN_in_Å_from_the_guest_with_x_along_a_and_y_in_the_plane_of_a_and_b": [["Si", 0.0, 0.0, 0.0], ["O", -0.46, 0.0, 1.73], ["Ga", 2.14, 0.0, -0.61], ["Ga", -1.17, -1.63, -0.94], ["Ga", -1.17, 1.63, -0.94], ["O", 1.7, -1.77, 1.19], ["O", 1.7, 1.77, 1.19], ["Ga", 0.36, -1.62, 2.42], ["Ga", 0.36, 1.63, 2.42], ["O", -2.58, -1.58, 0.39], ["O", -2.58, 1.58, 0.39], ["Ga", -2.76, 0.0, 1.71], ["O", -0.12, 3.17, -0.72], ["O", -0.12, -3.17, -0.72], ["O", 2.33, -1.66, -1.57], ["O", 2.33, 1.66, -1.57]]}, "notes": {"on all the methods": ["These values are for this defect alone, spread at random, with no clusters or precipitates. The higher concentrations may be far more than the crystal can dissolve.", "In r²SCAN the guest has moved 0.7 Å off the site of the O that it replaces, so it isn't a plain substitution.", "Spin–orbit coupling is left out.", "In r²SCAN, the added resistivity at 1e20 per cm³ changes by 3.4% without the finest mesh of wavevectors, by relaxation times, and by 5.6% if the second neighbours' own force constants come from the strain alone.", "One of the pure crystal's shear moduli can be found from its long waves in two ways, which elasticity requires to agree. As speeds of sound, they differ by 8% in r²SCAN, probably from errors in the supercell's most distant force constants. ", "The pure crystal's own force constants and scattering rates were calculated once beforehand, in 1,291 core-hours, which the runs below leave out."]}, "run_times": ["r²SCAN relaxation in VASP, 2 runs (90 atoms): 285 to 1,507 s each on 16 vCPUs (AMD EPYC, Intel Xeon).", "r²SCAN force constants in VASP, 7 runs (90 atoms): 1,117 to 3,586 s each on 16 vCPUs (AMD EPYC, Intel Xeon).", "the change in the force constants, and the supercell's stability, 4 runs: 2 to 3 s each on 4 vCPUs (AMD EPYC, Intel Xeon).", "r²SCAN relaxation in VASP, 2 runs (160 atoms): 673 to 1,762 s each on 32 vCPUs (AMD EPYC, Intel Xeon).", "r²SCAN force constants in VASP, 9 runs (160 atoms): 1,885 to 3,395 s each on 32 vCPUs (AMD EPYC).", "the T-matrix, and the Boltzmann equation in phono3py, 3 runs: 121 to 172 s each on 16 vCPUs (AMD EPYC, Intel Xeon).", "the scattering's phase shifts, for any resonances, 3 runs: 60 to 92 s each on 16 vCPUs (AMD EPYC, Intel Xeon).", "HSE06 relaxation in VASP, 2 runs (90 atoms): 2,041 to 2,722 s each on 32 vCPUs (AMD EPYC).", "HSE06 force constants in VASP, 9 runs (90 atoms): 2,619 to 3,931 s each on 32 vCPUs (AMD EPYC, Intel Xeon).", "PBEsol relaxation in VASP (90 atoms): 438 s on 16 vCPUs (AMD EPYC).", "PBEsol force constants in VASP, 2 runs (90 atoms): 1,211 to 3,034 s each on 16 vCPUs (AMD EPYC, Intel Xeon)."]}